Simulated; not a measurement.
{"formula": "HfNb5C6", "space_group": "C2/m", "property": "plasma frequency and Fermi velocity", "method": {"name": "r²SCAN", "program": "The DFT code and BoltzTraP2 26.3.1", "known_error": "In our tests on 28 metals, its plasma frequencies missed the measured ones by 13% in the median and were mostly too high, most of all in the magnets Fe and FeSn, at 1.7 and 2.6 times the measured."}, "notes": ["BoltzTraP2 interpolated the bands from 3312 irreducible k-points. The sums over the Fermi surface are at 300 K, without spin–orbit coupling. The plasma frequency is Drude's, unscreened. All electrons are taken to have one mean free path λ, which isn't calculated. Correlations that make electrons heavier are left out."], "structure": {"cell": {"a": 5.517, "b": 9.556, "c": 5.519, "beta": 109.46}, "sites": [["Hf", "2a", 0, 0, 0], ["Nb", "2d", 0, 0.5, 0.5], ["Nb", "4g", 0, 0.3333, 0], ["Nb", "4h", 0, 0.1663, 0.5], ["C", "4i", 0.2522, 0, 0.7504], ["C", "8j", 0.2481, 0.3324, 0.7469]], "relaxed_in": "r²SCAN", "starting_structure": "a calculated one from the Alexandria database"}, "values": {"plasma_frequency_eV": 5.83, "rms_fermi_velocity_1e5_m_per_s": 6.75, "resistivity_times_mean_free_path_1e-16_ohm_m2": 10.1, "lowest_plasma_frequency_eV": 5.42, "highest_plasma_frequency_eV": 6.04, "resistivity_times_mean_free_path_along_best_axis_1e-16_ohm_m2": 9.46, "resistivity_times_mean_free_path_along_worst_axis_1e-16_ohm_m2": 11.5}, "ground_state": {"method": "r²SCAN", "program": "dft", "energy_above_hull_meV_per_atom": 3, "magnetic_order": "none"}, "notes_on_the_results": {"notes": ["The plasma frequency is 6.04 eV along b, 6.02 at 4° from [101] and 5.42 at 4° from [10−1], with a root mean square of 5.83. On their own k-mesh, these sums have 0.33 states per eV and atom at the Fermi level.", "The resistivity times λ is 9.46 × 10⁻¹⁶ Ω m² at 2° from [101], 9.66 along b and 11.5 at 2° from [10−1], with a harmonic mean of 10.1."]}, "run_times": {"this_property": ["r²SCAN single point with band energies, 8 runs (12 atoms, 288 k-points): from 11 s (bands at 320 k-points) to 42 s (bands at 1,656 k-points) on 16 vCPUs (AMD EPYC), summing to 3.0 min.", "BoltzTraP2, band interpolation and Boltzmann transport, 3 runs (12 atoms, 6 bands): from 9 s (165 irreducible k-points) to 10 s (1,233 irreducible k-points) on 4 vCPUs (Intel Xeon), summing to 29 s.", "BoltzTraP2, band interpolation and Boltzmann transport (12 atoms, 6 bands, 3,312 irreducible k-points): 28 s on 32 vCPUs (AMD EPYC).", "Together these used 65 vCPU-minutes."]}}